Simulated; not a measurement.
{"formula": "Ba8SrB6N12", "space_group": "Pm-3m", "property": "phonon spectrum", "method": {"name": "harmonic phonons by finite displacements in r²SCAN", "program": "Our DFT code for the forces and phonopy 4.13 for the interpolation, with our own scripts for the force constants and sums", "known_error": "In our tests of r²SCAN, 11 of 136 crystals with a measured structure had an imaginary mode, and in 7 crystals whose lowest mode was at 20i to 73i cm⁻¹, VASP's lay within 9 cm⁻¹ of it."}, "notes": ["The force constants are from frozen waves at 4 distinct wavevectors, on a superlattice that is at least 15 Å across.", "The LO–TO splitting is from Born charges and ε∞ found by perturbation theory in our DFT code with r²SCAN.", "The optical frequencies at Γ are without the shift of the longitudinal modes.", "The zone's boundary is listed only where a wave doubles the cell.", "But for a few atoms, the crystal's cell is nearly 2 copies of a smaller one.", "The smaller cell's bands and phonon branches are folded into this one's zone, so a gap may be direct, or a state or mode lie at Γ, only by that folding.", "The dispersion's lines are in the reciprocal axes of the conventional cell, and run from Γ up to the wave that doubles the primitive cell. A point with * is interpolated, which is least sure for the lowest branches, and can make a real mode imaginary. At ζ = 0 the longitudinal modes have their shift for that direction.", "A negative frequency is an imaginary one.", "The remaining notes are on the crystal's structure and ground state.", "The gap in r²SCAN is typically 20 to 30% too narrow, by our tests."], "caution": "Some of these results are doubtful; see the notes after them.", "structure": {"cell": {"a": 7.973}, "sites": [["Ba", "8g", 0.2619, 0.2619, 0.2619], ["Sr", "1a", 0, 0, 0], ["B", "3c", 0, 0.5, 0.5], ["B", "3d", 0.5, 0, 0], ["N", "6e", 0.3306, 0, 0], ["N", "6f", 0.1681, 0.5, 0.5]], "relaxed_in": "r²SCAN", "starting_structure": "a calculated one from the Materials Project"}, "values": {"has_imaginary_modes": true, "most_imaginary_frequency_cm-1": -14, "most_imaginary_at": "Γ", "highest_frequency_cm-1": 1746, "optical_frequencies_at_gamma_cm-1": [-14, -14, -14, 47, 47, 60, 63, 63, 63, 93, 93, 93, 93, 93, 93, 99, 99, 99, 129, 129, 129, 138, 138, 152, 152, 152, 155, 167, 167, 167, 167, 167, 167, 170, 170, 170, 183, 183, 183, 206, 206, 206, 219, 219, 219, 221, 221, 221, 294, 294, 294, 307, 307, 307, 599, 599, 599, 599, 599, 599, 603, 603, 603, 608, 608, 608, 1040, 1040, 1047, 1049, 1049, 1052, 1644, 1644, 1644, 1714, 1714, 1714], "highest_longitudinal_frequency_at_gamma_cm-1": 1726, "frequencies_at_zone_boundary_cm-1": {"X": [20, 30, 30, 34, 34, 48, 57, 61, 63, 63, 75, 83, 83, 85, 90, 93, 93, 102, 107, 108, 109, 109, 124, 124, 125, 132, 150, 150, 161, 169, 169, 170, 174, 176, 176, 177, 179, 179, 198, 198, 205, 206, 206, 214, 214, 215, 215, 216, 237, 241, 267, 279, 294, 294, 297, 297, 326, 599, 599, 599, 599, 601, 602, 603, 606, 606, 606, 606, 609, 1039, 1040, 1044, 1049, 1050, 1051, 1647, 1647, 1670, 1710, 1710, 1726], "M": [35, 35, 39, 48, 62, 66, 69, 69, 72, 75, 75, 78, 79, 85, 85, 89, 89, 98, 101, 107, 111, 111, 112, 120, 124, 149, 152, 152, 157, 157, 164, 169, 172, 172, 185, 190, 190, 190, 198, 198, 199, 202, 207, 214, 215, 215, 216, 216, 239, 254, 254, 274, 290, 290, 298, 327, 327, 599, 599, 600, 601, 601, 602, 603, 606, 606, 606, 606, 606, 1038, 1038, 1042, 1050, 1050, 1050, 1633, 1647, 1681, 1697, 1710, 1734], "R": [59, 59, 59, 69, 69, 69, 73, 73, 73, 74, 74, 74, 75, 75, 82, 82, 90, 90, 90, 94, 115, 115, 115, 116, 147, 147, 147, 149, 149, 149, 156, 156, 179, 179, 179, 181, 181, 181, 190, 190, 190, 202, 202, 212, 212, 212, 223, 223, 223, 224, 298, 307, 307, 307, 310, 310, 310, 600, 600, 600, 602, 602, 602, 603, 603, 603, 606, 606, 606, 1038, 1038, 1038, 1050, 1050, 1050, 1633, 1633, 1695, 1697, 1697, 1746]}, "dispersion_cm-1": {"(ζ, 0, 0)": {"ζ = 0": [-14, -14, -14, 0, 0, 0, 47, 47, 60, 63, 63, 63, 93, 93, 93, 93, 93, 94, 99, 99, 99, 129, 129, 138, 138, 138, 152, 152, 152, 155, 167, 167, 167, 167, 167, 169, 170, 170, 183, 183, 183, 205, 206, 206, 219, 219, 219, 221, 221, 221, 277, 294, 294, 307, 307, 307, 329, 599, 599, 599, 599, 599, 603, 603, 603, 603, 608, 608, 609, 1040, 1040, 1047, 1049, 1049, 1052, 1644, 1644, 1667, 1714, 1714, 1726], "ζ = 1/4*": [12, 21, 21, 22, 22, 47, 52, 52, 62, 63, 63, 64, 88, 88, 93, 93, 95, 99, 100, 104, 104, 127, 127, 128, 133, 138, 151, 151, 155, 159, 169, 169, 170, 172, 172, 173, 173, 173, 189, 189, 206, 206, 206, 213, 216, 216, 219, 220, 220, 220, 278, 293, 293, 294, 303, 303, 328, 599, 599, 599, 599, 600, 603, 603, 604, 604, 607, 607, 609, 1039, 1040, 1046, 1049, 1050, 1051, 1645, 1645, 1668, 1712, 1712, 1726], "ζ = 1/2": [20, 30, 30, 34, 34, 48, 57, 61, 63, 63, 75, 83, 83, 85, 90, 93, 93, 102, 107, 108, 109, 109, 124, 124, 125, 132, 150, 150, 161, 169, 169, 170, 174, 176, 176, 177, 179, 179, 198, 198, 205, 206, 206, 214, 214, 215, 215, 216, 237, 241, 267, 279, 294, 294, 297, 297, 326, 599, 599, 599, 599, 601, 602, 603, 606, 606, 606, 606, 609, 1039, 1040, 1044, 1049, 1050, 1051, 1647, 1647, 1670, 1710, 1710, 1726]}, "(ζ, ζ, 0)": {"ζ = 0": [-14, -14, -14, 0, 0, 0, 47, 47, 60, 63, 63, 63, 93, 93, 93, 93, 93, 94, 99, 99, 99, 129, 129, 138, 138, 138, 152, 152, 152, 155, 167, 167, 167, 167, 167, 169, 170, 170, 183, 183, 183, 205, 206, 206, 219, 219, 219, 221, 221, 221, 277, 294, 294, 307, 307, 307, 329, 599, 599, 599, 599, 599, 603, 603, 603, 603, 608, 608, 609, 1040, 1040, 1047, 1049, 1049, 1052, 1644, 1644, 1667, 1714, 1714, 1726], "ζ = 1/4*": [23, 27, 30, 37, 41, 50, 57, 60, 61, 66, 66, 66, 87, 89, 91, 92, 94, 96, 101, 104, 112, 123, 125, 126, 129, 141, 151, 152, 154, 157, 162, 170, 173, 173, 176, 181, 182, 183, 188, 190, 204, 205, 207, 213, 215, 215, 220, 220, 223, 235, 266, 284, 293, 299, 300, 310, 327, 599, 599, 599, 600, 600, 603, 603, 604, 604, 607, 607, 608, 1038, 1039, 1044, 1049, 1049, 1051, 1640, 1646, 1674, 1706, 1711, 1730], "ζ = 1/2": [35, 35, 39, 48, 62, 66, 69, 69, 72, 75, 75, 78, 79, 85, 85, 89, 89, 98, 101, 107, 111, 111, 112, 120, 124, 149, 152, 152, 157, 157, 164, 169, 172, 172, 185, 190, 190, 190, 198, 198, 199, 202, 207, 214, 215, 215, 216, 216, 239, 254, 254, 274, 290, 290, 298, 327, 327, 599, 599, 600, 601, 601, 602, 603, 606, 606, 606, 606, 606, 1038, 1038, 1042, 1050, 1050, 1050, 1633, 1647, 1681, 1697, 1710, 1734]}, "(ζ, ζ, ζ)": {"ζ = 0": [-14, -14, -14, 0, 0, 0, 47, 47, 60, 63, 63, 63, 93, 93, 93, 93, 93, 94, 99, 99, 99, 129, 129, 138, 138, 138, 152, 152, 152, 155, 167, 167, 167, 167, 167, 169, 170, 170, 183, 183, 183, 205, 206, 206, 219, 219, 219, 221, 221, 221, 277, 294, 294, 307, 307, 307, 329, 599, 599, 599, 599, 599, 603, 603, 603, 603, 608, 608, 609, 1040, 1040, 1047, 1049, 1049, 1052, 1644, 1644, 1667, 1714, 1714, 1726], "ζ = 1/4*": [33, 40, 40, 44, 44, 58, 58, 60, 65, 65, 67, 75, 87, 87, 88, 92, 95, 95, 101, 101, 113, 121, 121, 121, 139, 139, 150, 151, 154, 154, 163, 163, 174, 177, 177, 184, 184, 187, 193, 193, 204, 204, 210, 210, 215, 215, 215, 220, 223, 246, 256, 280, 301, 301, 307, 307, 324, 599, 599, 599, 600, 600, 603, 603, 604, 604, 607, 607, 607, 1039, 1039, 1043, 1049, 1049, 1051, 1640, 1640, 1681, 1704, 1704, 1735], "ζ = 1/2": [59, 59, 59, 69, 69, 69, 73, 73, 73, 74, 74, 74, 75, 75, 82, 82, 90, 90, 90, 94, 115, 115, 115, 116, 147, 147, 147, 149, 149, 149, 156, 156, 179, 179, 179, 181, 181, 181, 190, 190, 190, 202, 202, 212, 212, 212, 223, 223, 223, 224, 298, 307, 307, 307, 310, 310, 310, 600, 600, 600, 602, 602, 602, 603, 603, 603, 606, 606, 606, 1038, 1038, 1038, 1050, 1050, 1050, 1633, 1633, 1695, 1697, 1697, 1746]}}, "density_of_states": {"bin_width_cm-1": 100, "percent_of_modes": [23, 27, 17, 4, 0, 4, 11, 0, 0, 0, 7, 0, 0, 0, 0, 0, 4, 3], "percent_imaginary": "<0.1"}, "mean_frequency_cm-1": null, "zero_point_energy_meV_per_atom": null, "vibrational_entropy_J_per_K_mol_atoms": null, "isochoric_heat_capacity_J_per_K_mol_atoms": null}, "ground_state": {"method": "r²SCAN", "program": "our DFT code", "energy_above_hull_meV_per_atom": 0, "magnetic_order": "none"}, "notes_on_the_results": {"notes": ["There are imaginary modes at 1 of the 4 wavevectors that were calculated. The lowest calculated mode is 14i cm⁻¹ at Γ. It has 90% of its kinetic energy on Ba and 10% on N. So the crystal would probably distort at 0 K, unless zero-point motion prevents it. Heat can make such a structure stable, which harmonic phonons can't show.", "The sums over the modes don't count as values, since they need every mode to be real. With every imaginary mode taken as a real one of the same size, the sums over the zone give a mean frequency of 400 cm⁻¹, a zero-point energy of 74.4 meV per atom, and at 298 K an entropy of 27.0 and a heat capacity of 18.8 J/(K·mol of atoms). The lowest gap in the spectrum runs from 329 to 599 cm⁻¹."]}, "run_times": {"this_property": ["Our DFT code, r²SCAN single point (27 atoms, 32 k-points): 11 s on 4 vCPUs (AMD EPYC).", "Our DFT code, r²SCAN single point, 27 runs: from 11 s (27 atoms, 32 k-points) to 70 s (54 atoms, 16 k-points) on 16 vCPUs, summing to 9.3 min.", "Our DFT code, r²SCAN DFPT permittivity and Born charges with their ground state (27 atoms, 32 k-points, further k-points of its own for the field's response): 14 s on 16 vCPUs (AMD EPYC).", "phonopy, phonon spectrum and thermal properties from given force constants (27 atoms): 6 s on 4 vCPUs (Intel Xeon).", "phonopy, phonon density of states from given force constants (27 atoms): 2 s on 4 vCPUs (Intel Xeon).", "phonopy, phonon dispersion from given force constants (27 atoms): 2 s on 4 vCPUs (Intel Xeon).", "Together these used 2.6 vCPU-hours."]}}